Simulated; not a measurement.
{"formula": "YHBrCl", "space_group": "P-6m2", "property": "spin–orbit splittings at the band edges", "method": {"name": "r²SCAN with spin–orbit coupling", "program": "dft", "known_error": "In our tests on 11 semiconductors with no atom heavier than tellurium, r²SCAN's split-off energies were typically 5% under the measured ones (in Carrier and Wei, arXiv:cond-mat/0403409), while its gaps are usually too narrow, and its spin splittings have had only one test against measurement (Sakano et al., arXiv:1205.3005)."}, "notes": ["The bands, and so the gap, were made self-consistent with spin–orbit coupling, with no atom moved.", "Coordinates of k are in the reciprocal axes of the conventional cell.", "The remaining notes are on the crystal's structure and ground state.", "The gap of a halide in r²SCAN+rVV10 is typically 25 to 35% too narrow, by our tests."], "structure": {"cell": {"a": 3.773, "c": 13.477}, "sites": [["Y", "1a", 0, 0, 0], ["Y", "1b", 0, 0, 0.5], ["H", "1c", "1/3", "2/3", 0], ["H", "1f", "2/3", "1/3", 0.5], ["Br", "2h", "1/3", "2/3", 0.3573], ["Cl", "2i", "2/3", "1/3", 0.1289]], "relaxed_in": "r²SCAN+rVV10", "starting_structure": "a calculated one from the Open Quantum Materials Database"}, "values": {"r²SCAN_gap_without_the_coupling_eV": 4.28, "r²SCAN_gap_with_the_coupling_eV": 4.25, "valence_top_at": "near k = (0.06, 0.03, 0)", "conduction_bottom_at": "near k = (0.14, 0, 0)", "valence_spin_splitting_meV": 2, "conduction_spin_splitting_meV": 0}, "ground_state": {"method": "r²SCAN+rVV10", "program": "dft", "energy_above_hull_meV_per_atom": 3, "magnetic_order": "none"}, "notes_on_the_results": {"notes": ["Without the coupling, neither edge is a threefold level that lies clear of the other bands, so no split-off energy is given.", "Spins at the valence edge: the band's two branches lie 2.0 meV apart. The edge lies 0.141 Å⁻¹ from Γ, where time reversal makes them meet, and 12 meV higher than the band there. That is more than the splitting, so the edge has been moved by something else, and no linear coefficient describes it.", "Spins at the conduction edge: the band's two branches lie within 1 meV of each other. The edge is a valley away from the k-points at which time reversal makes them meet, so it has no linear coefficient."]}, "run_times": {"this_property": ["r²SCAN single point, 2 runs (8 atoms): 8 s (72 k-points) and 10 s (300 k-points) on 4 vCPUs (Intel Xeon).", "r²SCAN single point with band energies, 4 runs (8 atoms, 72 k-points): from 9 s (bands at 56 k-points) to 11 s (bands at 21 k-points) on 4 vCPUs (Intel Xeon), summing to 38 s.", "r²SCAN+SOC single point with band energies (8 atoms, 72 k-points, with a search for the band edges over many further k-points): 13 s on 16 vCPUs (Intel Xeon).", "Together these used 7.2 vCPU-minutes."]}}